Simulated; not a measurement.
{"series": "Core levels after adsorption of ammonia and the primary amines, RNH2, on Ru(0001), with a full layer of H in fcc hollows", "what_changes": "the group R", "about": "These values are gathered from the members' own records, and the series may have further members that aren't given here. A pair of members is compared in the methods that have both. The methods disagree on it if two put it in opposite orders, each by more than any stated margin, and it's otherwise too close to tell if one is within that margin. Signs are counted likewise. A percentage is null where the mean size is within the margin. Agreement between methods doesn't show that they're right.", "quantities": [{"quantity": "N 1s binding energy from the Fermi level, in eV", "methods_and_checks": ["Plane-wave PAW DFT in VASP 6.6.1, as the difference of total energies with and without a core hole, corrected on a surface for the hole's periodic images. Each functional takes the same structure, which r²SCAN+rVV10 in our DFT code relaxed, mostly from a learned potential's proposal. Each element's binding energies are tied to one measured line, so the functionals' agreement on their size shows little, and it's their changes between members that test them. The runs have a frozen core, and on our test molecules r²SCAN's 2p shifts of Al, Si, P and S were on average 6 to 7% larger than all-electron PySCF's, by up to 0.6 eV, and some metals' were off by as large a share or more. A small shift whose initial- and final-state parts nearly cancel can be off by a larger one. A member with unlike atoms of an element gives the sort that its note names. Unless the quantity names an element, that atom can be of another element from one member to the next, as the one that binds comes first. Outside metals each face has its own zero, its vacuum level, so a change of binding energy between faces includes that of their potentials, and spectra wouldn't show it as it stands. Members can differ in their site and coverage, and their own records have the known errors."], "members": [{"member": "MeNH2", "note": "1s of N in MeNH2, bonded to 2 H and C, and to Ru of the surface; its sort is unchecked against measurements", "r²SCAN": 399.61, "RPBE": 399.63, "PBEsol": 399.66}, {"member": "BuNH2", "note": "1s of N in BuNH2, bonded to 2 H and C, and to Ru of the surface; its sort is unchecked against measurements", "r²SCAN": 399.32, "RPBE": 399.35, "PBEsol": 399.38}, {"member": "aniline", "note": "1s of N in aniline (which has no bond to the surface), bonded to 2 H and C; its sort is unchecked against measurements", "r²SCAN": 399.01, "RPBE": 399.03, "PBEsol": 399.0}], "agreement": {"margin": 0.1, "all methods": {"on_each_member's_sign": {"agree": 3, "disagree": 0}, "on_each_pair's_order": {"agree": 3, "disagree": 0}}, "RPBE against r²SCAN": {"on_each_member's_sign": {"agree": 3, "disagree": 0}, "on_each_pair's_order": {"agree": 3, "disagree": 0}, "mean_difference": 0.0233, "mean_absolute_difference_as_percent_of_the_mean_size": 0.0, "mean_absolute_difference_in_changes_between_members_as_percent_of_their_mean_size": 1.7}, "PBEsol against r²SCAN": {"on_each_member's_sign": {"agree": 3, "disagree": 0}, "on_each_pair's_order": {"agree": 3, "disagree": 0}, "mean_difference": 0.0333, "mean_absolute_difference_as_percent_of_the_mean_size": 0.0, "mean_absolute_difference_in_changes_between_members_as_percent_of_their_mean_size": 11.7}}}, {"quantity": "shift of the named atom's line from the free molecule's, in eV", "methods_and_checks": ["Plane-wave PAW DFT in VASP 6.6.1, as the difference of total energies with and without a core hole, corrected on a surface for the hole's periodic images. Each functional takes the same structure, which r²SCAN+rVV10 in our DFT code relaxed, mostly from a learned potential's proposal. Each element's binding energies are tied to one measured line, so the functionals' agreement on their size shows little, and it's their changes between members that test them. The runs have a frozen core, and on our test molecules r²SCAN's 2p shifts of Al, Si, P and S were on average 6 to 7% larger than all-electron PySCF's, by up to 0.6 eV, and some metals' were off by as large a share or more. A small shift whose initial- and final-state parts nearly cancel can be off by a larger one. A member with unlike atoms of an element gives the sort that its note names. Unless the quantity names an element, that atom can be of another element from one member to the next, as the one that binds comes first. Outside metals each face has its own zero, its vacuum level, so a change of binding energy between faces includes that of their potentials, and spectra wouldn't show it as it stands. Members can differ in their site and coverage, and their own records have the known errors."], "members": [{"member": "MeNH2", "note": "1s of N in MeNH2, bonded to 2 H and C, and to Ru of the surface; counted from free MeNH2's N bonded to 2 H and C; its sort is unchecked against measurements", "r²SCAN": -0.48, "RPBE": -0.6, "PBEsol": -0.46}, {"member": "BuNH2", "note": "1s of N in BuNH2, bonded to 2 H and C, and to Ru of the surface; counted from free BuNH2's N bonded to 2 H and C; its sort is unchecked against measurements", "r²SCAN": -0.42, "RPBE": -0.52, "PBEsol": -0.39}, {"member": "aniline", "note": "1s of N in aniline (which has no bond to the surface), bonded to 2 H and C; counted from free aniline's N bonded to 2 H and C; its sort is unchecked against measurements", "r²SCAN": -1.27, "RPBE": -1.34, "PBEsol": -1.28}], "agreement": {"margin": 0.1, "all methods": {"on_each_member's_sign": {"agree": 3, "disagree": 0}, "on_each_pair's_order": {"agree": 2, "disagree": 0, "too_close_to_tell": 1}}, "RPBE against r²SCAN": {"on_each_member's_sign": {"agree": 3, "disagree": 0}, "on_each_pair's_order": {"agree": 2, "disagree": 0, "too_close_to_tell": 1}, "mean_difference": -0.0967, "mean_absolute_difference_as_percent_of_the_mean_size": 13.4, "mean_absolute_difference_in_changes_between_members_as_percent_of_their_mean_size": 5.9}, "PBEsol against r²SCAN": {"on_each_member's_sign": {"agree": 3, "disagree": 0}, "on_each_pair's_order": {"agree": 2, "disagree": 0, "too_close_to_tell": 1}, "mean_difference": 0.0133, "mean_absolute_difference_as_percent_of_the_mean_size": 2.8, "mean_absolute_difference_in_changes_between_members_as_percent_of_their_mean_size": 4.7}}}, {"quantity": "C 1s binding energy from the Fermi level, in eV", "methods_and_checks": ["Plane-wave PAW DFT in VASP 6.6.1, as the difference of total energies with and without a core hole, corrected on a surface for the hole's periodic images. Each functional takes the same structure, which r²SCAN+rVV10 in our DFT code relaxed, mostly from a learned potential's proposal. Each element's binding energies are tied to one measured line, so the functionals' agreement on their size shows little, and it's their changes between members that test them. The runs have a frozen core, and on our test molecules r²SCAN's 2p shifts of Al, Si, P and S were on average 6 to 7% larger than all-electron PySCF's, by up to 0.6 eV, and some metals' were off by as large a share or more. A small shift whose initial- and final-state parts nearly cancel can be off by a larger one. A member with unlike atoms of an element gives the sort that its note names. Unless the quantity names an element, that atom can be of another element from one member to the next, as the one that binds comes first. Outside metals each face has its own zero, its vacuum level, so a change of binding energy between faces includes that of their potentials, and spectra wouldn't show it as it stands. Members can differ in their site and coverage, and their own records have the known errors."], "members": [{"member": "MeNH2", "note": "1s of C in MeNH2, bonded to 3 H and N; its sort is unchecked against measurements", "r²SCAN": 285.91, "RPBE": 285.92, "PBEsol": 285.85}, {"member": "BuNH2", "note": "1s of C in BuNH2, bonded to 2 H, N and C; its own record has a doubt; its sort is unchecked against measurements. With a hole in every cell the work function is under 2 eV, so the species probably draws too many electrons.", "r²SCAN": 285.85, "RPBE": 285.87, "PBEsol": 285.85}, {"member": "aniline", "note": "1s of C in aniline (which has no bond to the surface), bonded to N and 2 C; its own record has a doubt; its sort is unchecked against measurements", "r²SCAN": 285.27, "RPBE": 285.21, "PBEsol": 285.29}], "agreement": {"margin": 0.1, "all methods": {"on_each_member's_sign": {"agree": 3, "disagree": 0}, "on_each_pair's_order": {"agree": 2, "disagree": 0, "too_close_to_tell": 1}}, "RPBE against r²SCAN": {"on_each_member's_sign": {"agree": 3, "disagree": 0}, "on_each_pair's_order": {"agree": 2, "disagree": 0, "too_close_to_tell": 1}, "mean_difference": -0.01, "mean_absolute_difference_as_percent_of_the_mean_size": 0.0, "mean_absolute_difference_in_changes_between_members_as_percent_of_their_mean_size": 12.5}, "PBEsol against r²SCAN": {"on_each_member's_sign": {"agree": 3, "disagree": 0}, "on_each_pair's_order": {"agree": 2, "disagree": 0, "too_close_to_tell": 1}, "mean_difference": -0.0133, "mean_absolute_difference_as_percent_of_the_mean_size": 0.0, "mean_absolute_difference_in_changes_between_members_as_percent_of_their_mean_size": 12.5}}}, {"quantity": "shift from the substrate's own line, of a surface atom that the species has changed, in eV", "methods_and_checks": ["Plane-wave PAW DFT in VASP 6.6.1, as the difference of total energies with and without a core hole, corrected on a surface for the hole's periodic images. Each functional takes the same structure, which r²SCAN+rVV10 in our DFT code relaxed, mostly from a learned potential's proposal. Each element's binding energies are tied to one measured line, so the functionals' agreement on their size shows little, and it's their changes between members that test them. The runs have a frozen core, and on our test molecules r²SCAN's 2p shifts of Al, Si, P and S were on average 6 to 7% larger than all-electron PySCF's, by up to 0.6 eV, and some metals' were off by as large a share or more. A small shift whose initial- and final-state parts nearly cancel can be off by a larger one. A member with unlike atoms of an element gives the sort that its note names. Unless the quantity names an element, that atom can be of another element from one member to the next, as the one that binds comes first. Outside metals each face has its own zero, its vacuum level, so a change of binding energy between faces includes that of their potentials, and spectra wouldn't show it as it stands. Members can differ in their site and coverage, and their own records have the known errors."], "members": [{"member": "MeNH2", "note": "3d5/2 of surface Ru bonded to 3 H and 9 Ru, and to N of the species; its sort is unchecked against measurements", "r²SCAN": -0.02, "RPBE": -0.03, "PBEsol": -0.02}, {"member": "BuNH2", "note": "3d5/2 of surface Ru bonded to 3 H and 9 Ru, and to N of the species; its sort is unchecked against measurements", "r²SCAN": -0.04, "RPBE": -0.04, "PBEsol": -0.03}], "agreement": {"margin": 0.1, "all methods": {"on_each_member's_sign": {"agree": 0, "disagree": 0, "too_close_to_tell": 2}, "on_each_pair's_order": {"agree": 0, "disagree": 0, "too_close_to_tell": 1}}, "RPBE against r²SCAN": {"on_each_member's_sign": {"agree": 0, "disagree": 0, "too_close_to_tell": 2}, "on_each_pair's_order": {"agree": 0, "disagree": 0, "too_close_to_tell": 1}, "mean_difference": -0.005, "mean_absolute_difference_as_percent_of_the_mean_size": null, "mean_absolute_difference_in_changes_between_members_as_percent_of_their_mean_size": null}, "PBEsol against r²SCAN": {"on_each_member's_sign": {"agree": 0, "disagree": 0, "too_close_to_tell": 2}, "on_each_pair's_order": {"agree": 0, "disagree": 0, "too_close_to_tell": 1}, "mean_difference": 0.005, "mean_absolute_difference_as_percent_of_the_mean_size": null, "mean_absolute_difference_in_changes_between_members_as_percent_of_their_mean_size": null}}}]}